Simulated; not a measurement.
{"reaction": "[Hg(H₂O)₆]²⁺ + C₃H₄N₂ ⇌ [Hg(C₃H₄N₂)(H₂O)₅]²⁺ + H₂O", "what": "Binding of C₃H₄N₂, to give Hg(II) with 1 × imidazole, at a net charge of +2", "ligand": {"name": "imidazole", "as_a_neutral_molecule": "C₃H₄N₂", "SMILES_without_its_movable_protons,_and_with_its_donors_numbered": "c1c[n-:1]c[n:2]1"}, "about": "An equilibrium in water at 25 °C and infinite dilution, of the sort that decides what wet etches, cleans and polishes dissolve and keep in solution. A complex here has one central atom, and is given in its lowest form found, with whatever number of bound waters that has. Ions and ligands are crossed to fill series, so many of these species would really precipitate, polymerise or react further, or form too slowly to be seen, and none of that is considered.", "series": ["Binding of C₃H₄N₂, to give M(II) with 1 × imidazole, at a net charge of +2", "Binding of L, with a charge of 0, to give Hg(II) with 1 × L, at a net charge of +2", "Binding of C₃H₄N₂, to give Hg(II) with n × imidazole, at a net charge of +2"], "method": {"solvent": "There are two models of the water, both inside a continuum. The fuller one gives each solute 12 explicit outer waters, beyond any that are bound to its centre. The other has no outer waters. The continuum has no hydrogen bonds, and hydrates small or highly charged ions too weakly, so without outer waters a reaction that neutralises charge is often too favourable by many powers of ten.", "structures": "The learned potential OrbMol-v2, with a cheap continuum and corrections from DFT, searched the number of bound waters, the donors, the protons' places, the shape and the conformation. The lowest forms were then relaxed in B3LYP-D4 by PySCF, in C-PCM water with SMD's radii, with def2-SVP on H to F, def2-TZVP on heavier atoms (less the main groups' f functions), and diffuse functions on N, chalcogens and halogens. They were ranked by their free energy in ωB97M-V, the main method, less 8 kJ/mol for each bound water, which is our estimate of its gain from outer waters. The lowest was given outer waters, as were any close second and any likely form with one or two more bound waters, which may last only among outer ones. The lowest of those was then taken, by that method and the potential's vibrations, or by DFT's own where those were in doubt. It's used in every method. The model with no outer waters uses the form from which that cluster was begun, which needn't be its own lowest. Except under its clusters, a species is described below as it is with no outer waters.", "outer_waters": "The learned potential searched about 250 arrangements of the outer waters on that form, and B3LYP-D4 relaxed the whole of the likeliest cluster in which the solute keeps its protons and ligands. Its vibrations are from one-sided differences of DFT's forces, less the potential's estimate of their anharmonic error. A solute X has the chemical potential of X(H₂O)₁₂, less that of (H₂O)₁₂ at a twelfth of the liquid's concentration. One minimum so stands for the liquid's many arrangements. Bound waters may come off as it relaxes, which leaves more than 12 outer ones, and those further ones are subtracted at water's own chemical potential. The solute's conformation isn't searched again among the waters, so it may keep an inner hydrogen bond that they would really open. A free ligand, or an ion with only water's ligands, usually has the mean of two or three independent searches. Any CCSD(T) value with outer waters is ωB97M-V's, plus what CCSD(T) changes in the reaction without them, in which each proton is for this counted as H₃O⁺ less H₂O. There is none if a species has another form among the waters.", "free_energies": "All methods share the terms for nuclear motion: a rigid rotor with B3LYP-D4's unscaled harmonic vibrations, from differences of its forces, with Grimme's free-rotor entropy for modes under about 100 cm⁻¹. Small imaginary wavenumbers, which waters' nearly free turns often give, count as real. The terms include the spin's multiplicity and the symmetry number, which for a complex and its clusters is that of its donors on the nearest ideal polyhedron, halved if it's chiral and its ligand isn't. A linear complex has the whole molecule's, if that is larger. Other forms, conformers and orbital degeneracy aren't counted. Solutes are at 1 mol/L, and water is the pure liquid.", "energies": "Final energies are single points by PySCF, in the def2-TZVPD basis with density fitting, in SMD's continuum of water at 25 °C, with SMD18's radii for Br and I and at least 2 Å for each metal. Elements past Kr have def2's scalar-relativistic core potentials, and there is no other relativity, no spin–orbit coupling and no counterpoise correction. The second continuum is C-PCM, with 1.2 times the van der Waals radii (1.32 Å for H, and at least 2.4 Å for metals) and no surface tensions. The values in a vacuum are on the same structures. There most ions with two or more negative charges don't bind their last electrons, which only the basis holds in. CCSD(T) is a composite estimate of its basis limit in a vacuum, with ωB97M-V's solvation energy added: Hartree–Fock in quadruple zeta, MP2's correlation extrapolated from triple and quadruple zeta (both by PySCF), and Psi4's DLPNO-CCSD(T) less its local MP2 in triple zeta, with its normal cut-offs, but for a tight one on pairs and looser ones on triples. The bases are jun-cc-pV(n+d)Z for H, B to F and Al to Cl, cc-pwCVnZ for the d block, and aug-cc-pwCVnZ less its highest diffuse shell for the heavier p block, with core potentials from Cu on. The d block's outer cores and the heavier p block's d shells are correlated, and other cores are frozen. On 14 small reactions of ours, the local approximation was 0.014 eV (0.6% of their mean size) from canonical CCSD(T) on average, and at most 0.04 eV (3%), and bound every complex a little too weakly.", "water": "With outer waters, a water molecule's chemical potential is the step from (H₂O)₁₂ to (H₂O)₁₃, by the means of about 16 searches of each. Without them, it's that of one molecule in the continuum, at 55.34 mol/L.", "properties": "Charges, spins and Wiberg's bond orders are of ωB97M-V's orbitals in SMD, in intrinsic atomic orbitals that are built on the free atoms' Hartree–Fock orbitals. The frontier levels are that calculation's too, where the lowest empty one is often a diffuse state, and the dipole is about the centre of mass.", "tests": "Of 464 species that were searched again with twice the starts, 13 came out over 14 kJ/mol lower with outer waters, which is 2.5 powers of ten in a constant, and 13 as much higher. The largest fall was 25 kJ/mol. Of 925 searches of outer waters on ions that had several, 1 ended over 25 kJ/mol above their middle one, or the lower of two. Such a stray is left out, but wouldn't be noticed in a complex with a ligand, which nearly always has only one. In 189 reactions with no outer waters, ωB97M-V/def2-QZVPPD was 2.9 kJ/mol from the main method on average (4.2% of their free energies' mean size). In 189 reactions with no outer waters, ωB97M-V by Psi4 was 0.9 kJ/mol from the main method on average (1.3% of their free energies' mean size).", "runs": "The runs below include those on rival forms, whose warnings needn't apply to the forms that are used."}, "results": [{"model": "with 12 outer waters", "equation": "[Hg(H₂O)₆]²⁺ + C₃H₄N₂ ⇌ [Hg(C₃H₄N₂)(H₂O)₅]²⁺ + H₂O", "known_error": "Against 553 binding constants that were measured, or follow from measured constants, ωB97M-V's values with 12 outer waters were 2.5 powers of ten off on average (50% of their mean size), with a mean error of +1.8. The other methods' average misses were: PBE0-D3(BJ) 3.3, r²SCAN-D4 2.9, CCSD(T) 2.5 (on 131). Between like-charged cases that differ only in the ion or the ligand, the 2741 changes were off by 67% of their measured mean size, and 92% of the 1754 of a power of ten or more had the right sign. Within one oxidation state, the 2708 changes were off by 67% of their measured mean size, and 92% of the 1736 of a power of ten or more had the right sign. The check of ωB97M-V, whose marks were 2 powers of ten, 50% and 85%, was missed. For the 270 with a ligand that we class, like this one, as binding by one donor, the mean error was +0.3, with a standard deviation of 1.9. For the 78 with this case's charges, the mean error was +2.4, with a standard deviation of 1.8. For the 16 with this ion, the mean error was +0.4, with a standard deviation of 3.3. For the 24 with this ligand, the mean error was +1.0, with a standard deviation of 1.2.", "scatter": "Independent searches of one solute's outer waters scatter by about 6 kJ/mol, which here is a standard deviation of about 1.4 in the value.", "log₁₀ K of binding": {"ωB97M-V": 7.3, "PBE0-D3(BJ)": 7.2, "r²SCAN-D4": 6.4, "CCSD(T)": 9.1}, "agreement": "The 4 methods agree in sign, and span 2.7, or 37% of ωB97M-V's value. They share the structures and the model of the water, whose errors aren't in that spread."}, {"model": "with no outer waters", "equation": "[Hg(H₂O)₆]²⁺ + C₃H₄N₂ ⇌ [Hg(C₃H₄N₂)(H₂O)₅]²⁺ + H₂O", "known_error": "Against 553 binding constants that were measured, or follow from measured constants, ωB97M-V's values with no outer waters were 9.3 powers of ten off on average (185% of their mean size), with a mean error of +9.3. The other methods' average misses were: PBE0-D3(BJ) 10.0, r²SCAN-D4 10.1, LC-ωPBE-D3(BJ) 10.4, CCSD(T) 9.1 (on 188). Between like-charged cases that differ only in the ion or the ligand, the 2741 changes were off by 121% of their measured mean size, and 93% of the 1754 of a power of ten or more had the right sign. Within one oxidation state, the 2708 changes were off by 120% of their measured mean size, and 93% of the 1736 of a power of ten or more had the right sign. The check of ωB97M-V, whose marks were 2 powers of ten, 50% and 85%, was missed. For the 270 with a ligand that we class, like this one, as binding by one donor, the mean error was +6.9, with a standard deviation of 5.1. For the 78 with this case's charges, the mean error was +4.3, with a standard deviation of 3.5. For the 16 with this ion, the mean error was +5.6, with a standard deviation of 5.1. For the 24 with this ligand, the mean error was +1.2, with a standard deviation of 1.1.", "log₁₀ K of binding": {"ωB97M-V": 7.7, "PBE0-D3(BJ)": 8.8, "r²SCAN-D4": 7.9, "LC-ωPBE-D3(BJ)": 9.4, "CCSD(T)": 9.5}, "agreement": "The 5 methods agree in sign, and span 1.8, or 23% of ωB97M-V's value. They share the structures and the model of the water, whose errors aren't in that spread.", "in_another_continuum": {"ωB97M-V in C-PCM": 10.3}}], "free_energy's_parts_kJ_per_mol": {"ωB97M-V energy in a vacuum": -183.3, "ωB97M-V SMD solvation": 127.6, "B3LYP-D4 nuclear motion, with spin and symmetry": 11.8, "total with no outer waters": -44.0, "ωB97M-V change to the model with outer waters": 2.3, "total with 12 outer waters": -41.6}, "species": [{"species": "[Hg(H₂O)₆]²⁺", "spin": "singlet", "coordination_number": 6, "shape": "octahedral", "bonds_to_the_centre": [{"donor": "H₂O", "B3LYP-D4_lengths_Å": [2.402, 2.407, 2.409, 2.412, 2.415, 2.415], "ωB97M-V_bond_orders": [0.13, 0.12, 0.12, 0.12, 0.12, 0.12]}], "ωB97M-V_charges_e": {"Hg": 1.53, "H₂O, on average": 0.08}, "most_positive_proton": {"on": "O", "ωB97M-V_charge_e": 0.434, "B3LYP-D4_bond_length_Å": 0.972}, "ωB97M-V_levels_eV": {"highest filled": -11.367, "lowest empty": -0.404}, "ωB97M-V_dipole_D": 6.81, "ωB97M-V_SMD_solvation_energy_kJ_per_mol": -915.9, "CCSD_T1_diagnostic": 0.012, "B3LYP-D4_zero_point_energy_kJ_per_mol": 376.8, "B3LYP-D4_symmetric_stretch_of_the_bonds_to_the_centre_cm⁻¹": 297, "symmetry_number": 24, "searched": {"relaxations by the learned potential": 264, "constitutions ranked by DFT": 12, "forms that DFT began to relax": 9}, "other_forms": [{"form": "[Hg(H₂O)₇]²⁺", "spin": "singlet", "shape": "capped octahedral", "donors": {"H₂O": 7}, "free_energy_above_it_with_no_outer_waters_kJ_per_mol": {"ωB97M-V": 3.3, "PBE0-D3(BJ)": 9.0, "r²SCAN-D4": 0.2, "LC-ωPBE-D3(BJ)": 9.9}}, {"form": "[Hg(H₂O)₅]²⁺", "spin": "singlet", "shape": "trigonal bipyramidal", "donors": {"H₂O": 5}, "free_energy_above_it_with_no_outer_waters_kJ_per_mol": {"ωB97M-V": 6.7, "PBE0-D3(BJ)": 5.3, "r²SCAN-D4": 10.8, "LC-ωPBE-D3(BJ)": 2.3}}], "forms_compared_with_outer_waters": {"about": "Each is from its own search, and as DFT left it. Their free energies are by ωB97M-V and the learned potential's vibrations, and are unsure by about 10 kJ/mol. ", "forms": [{"form": "[Hg(H₂O)₆]²⁺", "spin": "singlet", "shape": "octahedral", "donors": {"H₂O": 6}, "free_energy_kJ_per_mol": 0}, {"form": "[Hg(H₂O)₇]²⁺", "spin": "singlet", "shape": "capped octahedral", "donors": {"H₂O": 7}, "free_energy_kJ_per_mol": 2}]}, "its_clusters_with_outer_waters": [{"hydrogen_bonds_given_to_the_outer_waters": 11, "hydrogen_bonds_taken_from_them": 4, "ωB97M-V_charge_on_them_e": 0.54, "B3LYP-D4_bonds_to_the_centre_Å": {"H₂O": [2.386, 2.406, 2.412, 2.422, 2.432, 2.455]}, "ωB97M-V_chemical_potential_less_that_with_no_outer_waters_kJ_per_mol": -19.4}, {"hydrogen_bonds_given_to_the_outer_waters": 11, "hydrogen_bonds_taken_from_them": 3, "ωB97M-V_charge_on_them_e": 0.63, "B3LYP-D4_bonds_to_the_centre_Å": {"H₂O": [2.362, 2.407, 2.408, 2.448, 2.449, 2.476]}, "ωB97M-V_chemical_potential_less_that_with_no_outer_waters_kJ_per_mol": -22.4}]}, {"species": "C₃H₄N₂", "spin": "singlet", "the_ligands'_movable_protons_are_on": {"ring N": 1}, "most_positive_proton": {"on": "N", "ωB97M-V_charge_e": 0.364, "B3LYP-D4_bond_length_Å": 1.018}, "ωB97M-V_most_negative_donor's_charge_e": -0.49, "ωB97M-V_levels_eV": {"highest filled": -8.855, "lowest empty": 1.302}, "ωB97M-V_dipole_D": 5.42, "ωB97M-V_SMD_solvation_energy_kJ_per_mol": -39.2, "CCSD_T1_diagnostic": 0.0121, "B3LYP-D4_zero_point_energy_kJ_per_mol": 186.9, "symmetry_number": 1, "searched": {"relaxations by the learned potential": 132, "constitutions ranked by DFT": 1, "forms that DFT began to relax": 1}, "its_clusters_with_outer_waters": [{"hydrogen_bonds_given_to_the_outer_waters": 1, "hydrogen_bonds_taken_from_them": 1, "ωB97M-V_charge_on_them_e": -0.06, "ωB97M-V_chemical_potential_less_that_with_no_outer_waters_kJ_per_mol": 12.3}, {"hydrogen_bonds_given_to_the_outer_waters": 1, "hydrogen_bonds_taken_from_them": 2, "ωB97M-V_charge_on_them_e": -0.07, "ωB97M-V_chemical_potential_less_that_with_no_outer_waters_kJ_per_mol": 14.3}, {"hydrogen_bonds_given_to_the_outer_waters": 1, "hydrogen_bonds_taken_from_them": 2, "ωB97M-V_charge_on_them_e": -0.08, "ωB97M-V_chemical_potential_less_that_with_no_outer_waters_kJ_per_mol": 11.4}]}, {"species": "[Hg(C₃H₄N₂)(H₂O)₅]²⁺", "spin": "singlet", "coordination_number": 6, "shape": "distorted octahedral", "opposite_each_other": ["H₂O and H₂O", "H₂O and H₂O", "H₂O and ring N of C₃H₄N₂"], "bonds_to_the_centre": [{"donor": "ring N of C₃H₄N₂", "B3LYP-D4_lengths_Å": [2.128], "ωB97M-V_bond_orders": [0.36]}, {"donor": "H₂O", "B3LYP-D4_lengths_Å": [2.258, 2.566, 2.584, 2.586, 2.601], "ωB97M-V_bond_orders": [0.19, 0.06, 0.06, 0.06, 0.06]}], "ωB97M-V_charges_e": {"Hg": 1.47, "C₃H₄N₂": 0.25, "H₂O, on average": 0.06}, "the_ligands'_movable_protons_are_on": {"ring N": 1}, "most_positive_proton": {"on": "O", "ωB97M-V_charge_e": 0.441, "B3LYP-D4_bond_length_Å": 0.973}, "ωB97M-V_levels_eV": {"highest filled": -9.608, "lowest empty": 0.014}, "ωB97M-V_dipole_D": 2.48, "ωB97M-V_SMD_solvation_energy_kJ_per_mol": -796.7, "CCSD_T1_diagnostic": 0.0123, "B3LYP-D4_zero_point_energy_kJ_per_mol": 501.9, "symmetry_number": 4, "searched": {"relaxations by the learned potential": 176, "constitutions ranked by DFT": 12, "forms that DFT began to relax": 9}, "other_forms": [{"form": "[Hg(C₃H₄N₂)(H₂O)₃]²⁺", "spin": "singlet", "shape": "seesaw", "donors": {"ring N of C₃H₄N₂": 1, "H₂O": 3}, "the_ligands'_movable_protons_are_on": {"ring N": 1}, "free_energy_above_it_with_no_outer_waters_kJ_per_mol": {"ωB97M-V": -4.2, "PBE0-D3(BJ)": -8.2, "r²SCAN-D4": 0.5, "LC-ωPBE-D3(BJ)": -12.8}}, {"form": "[Hg(C₃H₄N₂)(H₂O)₂]²⁺", "spin": "singlet", "shape": "T-shaped", "donors": {"ring N of C₃H₄N₂": 1, "H₂O": 2}, "the_ligands'_movable_protons_are_on": {"ring N": 1}, "free_energy_above_it_with_no_outer_waters_kJ_per_mol": {"ωB97M-V": 3.6, "PBE0-D3(BJ)": -4.0, "r²SCAN-D4": 9.4, "LC-ωPBE-D3(BJ)": -9.3}}, {"form": "[Hg(C₃H₄N₂)(H₂O)]²⁺", "spin": "singlet", "shape": "linear", "donors": {"ring N of C₃H₄N₂": 1, "H₂O": 1}, "the_ligands'_movable_protons_are_on": {"ring N": 1}, "free_energy_above_it_with_no_outer_waters_kJ_per_mol": {"ωB97M-V": 10.3, "PBE0-D3(BJ)": 0.3, "r²SCAN-D4": 18.0, "LC-ωPBE-D3(BJ)": -6.1}}], "B3LYP-D4_harmonic_wavenumbers_cm⁻¹": "24i 14i 25 28 31 39 40 48 54 71 86 92 94 117 128 146 158 162 178 193 200 235 314 324 340 351 354 369 382 394 402 551 622 646 654 685 763 860 894 930 964 1075 1099 1138 1209 1283 1374 1459 1541 1566 1571 1573 1573 1576 1582 3280 3291 3298 3586 3713 3754 3757 3758 3759 3791 3833 3834 3836 3838", "B3LYP-D4_atoms_Å": "Hg 0.000 0.000 0.000; C -0.858 0.268 -4.207; C -0.445 0.801 -3.015; N -0.523 -0.192 -2.054; C -0.969 -1.300 -2.644; N -1.179 -1.047 -3.946; H -0.951 0.700 -5.199; H -0.107 1.805 -2.779; H -1.142 -2.260 -2.165; O 1.356 2.179 -0.300; O -1.425 -1.979 0.861; O -1.804 1.600 0.975; O 2.021 -1.574 0.152; O 0.585 0.316 2.158; H -1.523 -1.725 -4.625; H 1.914 2.104 -1.090; H 1.984 2.259 0.436; H -1.971 -1.663 1.599; H -0.828 -2.630 1.264; H -2.686 1.252 0.765; H -1.754 2.442 0.494; H 2.816 -1.054 0.349; H 2.181 -1.937 -0.735; H 0.632 -0.527 2.643; H -0.139 0.817 2.576", "forms_compared_with_outer_waters": {"about": "Each is from its own search, and as DFT left it. Their free energies are by ωB97M-V and the learned potential's vibrations, and are unsure by about 10 kJ/mol. ", "forms": [{"form": "[Hg(C₃H₄N₂)(H₂O)₅]²⁺", "spin": "singlet", "shape": "octahedral", "donors": {"ring N of C₃H₄N₂": 1, "H₂O": 5}, "the_ligands'_movable_protons_are_on": {"ring N": 1}, "free_energy_kJ_per_mol": 0}, {"form": "[Hg(C₃H₄N₂)(H₂O)₃]²⁺", "spin": "singlet", "shape": "seesaw", "donors": {"ring N of C₃H₄N₂": 1, "H₂O": 3}, "the_ligands'_movable_protons_are_on": {"ring N": 1}, "free_energy_kJ_per_mol": 14}]}, "its_clusters_with_outer_waters": [{"hydrogen_bonds_given_to_the_outer_waters": 11, "hydrogen_bonds_taken_from_them": 4, "ωB97M-V_charge_on_them_e": 0.54, "B3LYP-D4_bonds_to_the_centre_Å": {"ring N of C₃H₄N₂": [2.117], "H₂O": [2.162, 2.614, 2.677, 2.695, 2.776]}, "ωB97M-V_chemical_potential_less_that_with_no_outer_waters_kJ_per_mol": -14.9}], "the_first_cluster's_B3LYP-D4_atoms_Å": "Hg 0.000 0.000 0.000; C -1.019 0.046 -4.170; C -0.777 0.678 -2.978; N -0.548 -0.295 -2.023; C -0.645 -1.483 -2.622; N -0.929 -1.306 -3.920; H -1.247 0.437 -5.158; H -0.751 1.736 -2.738; H -0.513 -2.450 -2.144; O 1.848 1.825 -0.981; O -1.517 -2.057 0.548; O -1.676 2.051 0.390; O 2.114 -1.624 -0.399; O 0.595 0.369 2.045; H -1.067 -2.067 -4.614; H 2.217 1.174 -1.620; H 2.416 1.792 -0.174; H -2.098 -1.719 1.266; H -0.862 -2.668 0.941; H -2.453 1.629 -0.044; H -1.267 2.700 -0.232; H 2.836 -1.380 0.223; H 2.357 -1.231 -1.269; H 0.932 -0.461 2.501; H -0.190 0.725 2.554; O 2.675 -0.204 -2.696; H 2.066 -0.302 -3.444; H 3.585 -0.215 -3.082; O -3.265 -0.698 2.147; H -3.969 -1.028 2.752; H -2.792 0.020 2.620; O -0.180 3.629 -1.258; H 0.616 3.048 -1.192; H 0.093 4.485 -0.897; O 3.888 -0.993 1.643; H 3.258 -1.341 2.315; H 4.730 -1.446 1.799; O -1.330 -3.312 -5.850; H -0.589 -3.931 -5.952; H -2.096 -3.879 -5.668; O 1.668 -1.810 3.064; H 1.516 -2.074 3.984; H 1.342 -2.552 2.493; O 0.809 -3.479 1.121; H 1.048 -4.413 1.020; H 1.295 -2.988 0.418; O -5.258 -1.625 3.826; H -5.157 -2.564 4.053; H -6.138 -1.568 3.421; O -3.760 0.415 -0.352; H -3.663 -0.039 0.520; H -3.405 -0.215 -0.999; O 5.206 -0.218 -3.733; H 5.703 0.584 -3.505; H 5.753 -0.946 -3.396; O 3.081 1.673 1.486; H 3.553 0.813 1.525; H 2.202 1.443 1.848; O -1.638 1.412 2.976; H -1.727 1.877 2.105; H -1.699 2.086 3.669"}], "run_times": ["a search by a learned potential (OrbMol-v2, with a cheap continuum), with single points by B3LYP-D4 in C-PCM water in PySCF, 3 runs (3 to 19 atoms): 18 to 191 s each on 8 vCPUs (AMD EPYC).", "relaxation of the likeliest forms by B3LYP-D4 in C-PCM water, in PySCF, 5 runs (16 to 25 atoms): 94 to 831 s each on 8 vCPUs (AMD EPYC, Intel Xeon).", "a search by a learned potential (OrbMol-v2, with a cheap continuum), with single points and forces by B3LYP-D4 in C-PCM water in PySCF, 2 runs (22 to 25 atoms): 355 to 397 s each on 8 vCPUs (AMD EPYC).", "relaxation of the likeliest forms by B3LYP-D4 in C-PCM water, in PySCF, 2 runs (3 to 9 atoms): 17 to 33 s each on 4 vCPUs (AMD EPYC).", "vibrations by B3LYP-D4 in C-PCM water, in PySCF, 3 runs (3 to 13 atoms): 5 to 264 s each on 4 vCPUs (AMD EPYC).", "def2-TZVPD single points in PySCF, in four functionals in SMD water, and in ωB97M-V also in C-PCM and a vacuum, 13 runs (3 to 25 atoms): 11 to 705 s each on 4 vCPUs (AMD EPYC, Intel Xeon).", "vibrations by B3LYP-D4 in C-PCM water, in PySCF, 8 runs (16 to 25 atoms): 173 to 725 s each on 16 vCPUs (AMD EPYC, Intel Xeon).", "a search of outer waters by a learned potential (OrbMol-v2, with a cheap continuum), 9 runs (45 to 61 atoms): 606 to 1,420 s each on 32 vCPUs (AMD EPYC, Intel Xeon).", "relaxation with outer waters by B3LYP-D4 in C-PCM water, in PySCF, 9 runs (45 to 61 atoms): 362 to 1,298 s each on 16 vCPUs (AMD EPYC, Intel Xeon).", "def2-TZVPD single points in PySCF, in three functionals in SMD water, 4 runs (55 to 61 atoms): 706 to 980 s each on 32 vCPUs (AMD EPYC).", "def2-TZVPD single points in PySCF, in three functionals in SMD water, 5 runs (45 to 55 atoms): 519 to 1,206 s each on 16 vCPUs (AMD EPYC, Intel Xeon).", "vibrations with outer waters by B3LYP-D4 in C-PCM water, in PySCF, 10 runs (45 to 61 atoms): 1,220 to 2,951 s each on 32 vCPUs (AMD EPYC, Intel Xeon)."]}